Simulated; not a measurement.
{"kind": "a ferroelectric domain wall in a random alloy", "material": "Al₀.₉₅₈Sc₀.₀₄₂N", "phase": "wurtzite (P6₃mc), whose non-polar parent has flat hexagonal layers. That phase is assumed, and needn't be the stable one, nor switch in practice", "condition": "on its own relaxed lattice", "wall": "180° wall on (11-20), the armchair inversion boundary", "method": "Plane-wave PAW DFT at 0 K, with no applied field and no zero-point energy, in our DFT code, whose builds are named with the runs below. The main method is r²SCAN+rVV10, on whose forces the structures were relaxed. The periodic cell has 240 sites and two walls, and is 23 Å long. It holds one random arrangement (number 1), with the guests spread evenly over the planes, and its lattice is the single domain's, relaxed in the host's shape. The wall's energy is the mean of four walls, from two cells in which the domains have changed places, so that the alloy's local preference for either domain cancels. One wall was then put at four places, 1.6 Å apart, which climbing elastic bands join, with the wall held flat, so that all the rows of atoms in one plane reverse together. A wall that moves row by row meets lower barriers. The learned potential PET-MAD proposed starts and steps. It relaxed 6 shaken copies of each single domain, 11 of each place of the wall and several starting paths for each band, and DFT tried the lowest. A copy of a single domain in which a row had reversed wasn't counted, though in a rich alloy one can be lower. The values in r²SCAN, PBEsol, LDA and HSE06 are single points on the main method's structures, stretched as each one's lattice of the pure host is, which tend to agree better than separate relaxations would. In a rich alloy the pure host's stretch leaves the other methods under stress. VASP 6.6.1 repeated the main method's points, with its own PAW potentials at 600 eV, and a roughly converged run put another spin state of one structure 4.9 eV higher. Our DFT code's energies are on a shifted 2×2×1 k-mesh, at a cutoff of 540 eV (510 in HSE06). Its search for lower electronic states was on for each of those points, which were closed shells, without spin.", "numerical_checks": "One arrangement in a small cell is only a sample. Along one series of AlScN the wall's energy strayed from a smooth trend by up to about 20%. Barriers hold only for the cell that is named, since in AlN eight lone defects' effects on one changed by 100% of their mean size, on average, in a cell of twice the area.", "series": ["The 180° wall on (11-20), the armchair inversion boundary, in AlN alloyed with Sc, in arrangement 1, changing the share of its Al that is replaced", "The 180° wall on (11-20), the armchair inversion boundary, in AlN with about 4% of its Al replaced, in arrangement 1, changing the guests"], "lab_check": "No measured barrier or binding energy was found, nor any directly measured wall energy, so those are unchecked. The main method met five of six marks on walls' structure and gap, which were set beforehand. At GaN's (10-10) wall one domain's Ga layers lie 7.5 pm along c from the other's N layers, against a measured 8 ± 1 (7% less), and the wall expands by 4.7 pm, against 0 ± 4, which is the miss (1.7% of the planes' spacing; Labat et al., doi:10.1021/acsnano.5b03857). That plane is lower than (11-20), as is seen. The gap there is unchanged within 0.4%, where luminescence suggests a fall of 0.55% (arXiv:1607.04036). That met its mark only barely, so small changes of a gap shouldn't be trusted. In GaN with 31% Sc, the steps between facing columns are 2% larger for the metals, and 15% smaller for N, than those imaged in a film that its authors modelled at that share (arXiv:2312.08645).", "wall_energy_mJ_per_m2": {"r²SCAN+rVV10": 283, "r²SCAN": 269, "PBEsol": 278, "LDA": 292, "HSE06": 273, "r²SCAN+rVV10 in VASP": 280}, "mean_barrier_of_the_three_steps_in_both_directions_mJ_per_m2": {"r²SCAN+rVV10": 294, "r²SCAN": 294, "PBEsol": 267, "LDA": 281, "HSE06": 290, "r²SCAN+rVV10 in VASP": 297}, "agreement": "The methods agree on the sign of the wall's energy, and span 8% of the largest value. The methods agree on the sign of the mean barrier to one step of the wall, and span 9% of the largest value.", "frame": "The wall lies in the xy plane, with the domain A above it and B below, and a step moves it upwards, so that B grows. From the non-polar parent, A's cations are shifted against its anions towards +x, and B's towards −x, and at a 90° wall both towards +z as well. A row is a line of atoms along x.", "steps": [{"band": 1, "cations_in_the_rows_that_reverse": {"Al": 8}, "barrier_upwards_and_downwards_eV": {"r²SCAN+rVV10": [1.988, 1.998], "r²SCAN": [1.996, 2.007], "PBEsol": [1.815, 1.823], "LDA": [1.88, 1.889], "HSE06": [1.965, 1.975], "r²SCAN+rVV10 in VASP": [2.014, 2.024]}}, {"band": 2, "cations_in_the_rows_that_reverse": {"Al": 7, "Sc": 1}, "barrier_upwards_and_downwards_eV": {"r²SCAN+rVV10": [1.852, 1.905], "r²SCAN": [1.864, 1.917], "PBEsol": [1.696, 1.74], "LDA": [1.758, 1.803], "HSE06": [1.836, 1.888], "r²SCAN+rVV10 in VASP": [1.878, 1.929]}}, {"band": 3, "cations_in_the_rows_that_reverse": {"Al": 8}, "barrier_upwards_and_downwards_eV": {"r²SCAN+rVV10": [2.07, 2.042], "r²SCAN": [2.074, 2.046], "PBEsol": [1.885, 1.863], "LDA": [1.957, 1.935], "HSE06": [2.038, 2.012], "r²SCAN+rVV10 in VASP": [2.096, 2.067]}}], "in_r²SCAN+rVV10": {"lattice_Å": {"a": 3.122, "c": 4.984}, "shift_between_the_domains_as_a_share_of_the_pure_host's": 0.995, "wall's_area_in_the_cell_Å2": 107.8, "pure_host's_wall_energy_mJ_per_m2": 299, "bonds_and_charges": {"about": "An ion's neighbours are the counter-ions within 1.27 times the mean of its three shortest bonds.", "in_a_single_domain": {"Al": {"ions_by_number_of_neighbours": {"4": 115}, "shortest_mean_longest_bond_Å": [1.862, 1.892, 1.942], "least_and_most_Bader_charge": [2.5, 2.5]}, "N": {"least_and_most_Bader_charge": [-2.5, -2.34]}, "Sc": {"ions_by_number_of_neighbours": {"4": 5}, "shortest_mean_longest_bond_Å": [2.027, 2.049, 2.079], "least_and_most_Bader_charge": [1.88, 1.89]}}, "within_2.9_Å_of_the_walls": {"Al": {"ions_by_number_of_neighbours": {"4": 62}, "shortest_mean_longest_bond_Å": [1.834, 1.885, 1.97], "least_and_most_Bader_charge": [2.5, 2.5]}, "N": {"least_and_most_Bader_charge": [-2.51, -2.33]}, "Sc": {"ions_by_number_of_neighbours": {"4": 2}, "shortest_mean_longest_bond_Å": [1.996, 2.046, 2.119], "least_and_most_Bader_charge": [1.88, 1.89]}}}}, "gap_on_the_k-mesh,_which_misses_Γ,_in_a_single_domain_and_with_the_walls_eV": {"r²SCAN+rVV10": [5.3, 5.05], "HSE06": [6.21, 5.96]}, "structure_in_r²SCAN+rVV10": {"about": "The atoms within 2.9 Å of the plane where the domains were joined, in Å.", "cell": [[9.968, 0.0, 0.0], [0.0, 10.814, 0.0], [-0.001, 2.702, 23.489]], "atoms": ["Al -0.282 4.428 -2.358", "Al 2.188 6.228 -2.357", "N 0.299 6.229 -2.339", "N 2.706 4.418 -2.361", "Al -0.271 9.827 -2.356", "Al 2.234 0.807 -2.362", "N 0.344 0.799 -2.376", "N 2.817 9.828 -2.369", "Sc 4.775 4.421 -2.361", "Al 7.228 6.265 -2.390", "N 5.355 6.377 -2.377", "N 7.752 4.449 -2.394", "Al 4.710 9.831 -2.378", "Al 7.205 0.815 -2.423", "N 5.306 0.812 -2.379", "N 7.793 9.826 -2.371", "Al -0.236 1.737 -0.857", "Al 2.200 3.487 -0.813", "N 0.286 3.520 -0.811", "N 2.818 1.717 -0.813", "Al -0.250 7.157 -0.812", "Al 2.241 8.908 -0.829", "N 0.323 8.926 -0.820", "N 2.791 7.127 -0.822", "Al 4.738 1.699 -0.812", "Al 7.251 3.520 -0.827", "N 5.355 3.423 -0.694", "N 7.841 1.791 -0.989", "Al 4.706 7.169 -0.830", "Al 7.185 8.869 -0.853", "N 5.262 8.933 -0.832", "N 7.810 7.124 -0.849", "Al 0.426 9.854 0.822", "Al 2.911 0.789 0.835", "N -0.101 0.824 0.796", "N 2.352 9.829 0.821", "Al 0.393 4.439 0.838", "Al 2.900 6.183 0.813", "N -0.153 6.221 0.827", "N 2.313 4.416 0.828", "Al 5.370 9.793 0.833", "Sc 7.748 0.815 0.797", "N 4.881 0.785 0.841", "N 7.272 9.691 0.807", "Al 5.426 4.420 0.873", "Al 7.893 6.209 0.792", "N 4.816 6.187 0.790", "N 7.353 4.423 0.848", "Al 0.457 7.125 2.353", "Al 2.908 8.920 2.366", "N -0.162 8.920 2.360", "N 2.350 7.118 2.352", "Al 0.431 1.713 2.361", "Al 2.908 3.513 2.362", "N -0.163 3.511 2.385", "N 2.335 1.710 2.373", "Al 5.383 7.125 2.315", "Al 7.903 8.908 2.349", "N 4.791 8.912 2.379", "N 7.254 7.166 2.244", "Al 5.376 1.725 2.416", "Al 7.905 3.506 2.407", "N 4.790 3.513 2.382", "N 7.249 1.770 2.518"]}, "run_times": ["r²SCAN+rVV10 relaxation of the unit cell in our DFT code, with starts or steps proposed by the learned potential PET-MAD, and its Berry phases (4 atoms): 26 s on 8 vCPUs (AMD EPYC).", "r²SCAN+rVV10 relaxations and elastic bands of a clean wall in our DFT code, with starts or steps proposed by the learned potential PET-MAD (60 atoms): 322 s on 8 vCPUs (AMD EPYC).", "r²SCAN+rVV10 single points in our DFT code, with a search for lower electronic states (60 atoms): 61 s on 8 vCPUs (AMD EPYC).", "r²SCAN+rVV10 relaxations of the alloy's two single domains, in our DFT code, with starts or steps proposed by the learned potential PET-MAD (240 atoms): 398 s on 16 vCPUs (Intel Xeon).", "r²SCAN+rVV10 relaxations of the alloy with the wall at one place, in our DFT code, with starts or steps proposed by the learned potential PET-MAD, 5 runs (240 atoms): 152 to 316 s each on 16 vCPUs (AMD EPYC, Intel Xeon).", "r²SCAN+rVV10 elastic bands of one step of the wall, in our DFT code, with starts or steps proposed by the learned potential PET-MAD, 3 runs (240 atoms): 1,134 to 1,295 s each on 16 vCPUs (AMD EPYC).", "r²SCAN+rVV10 single points in our DFT code, with a search for lower electronic states (240 atoms): 1,347 s on 16 vCPUs (AMD EPYC).", "r²SCAN relaxation of the unit cell in our DFT code, with starts or steps proposed by the learned potential PET-MAD, and its Berry phases (4 atoms): 22 s on 8 vCPUs (AMD EPYC).", "r²SCAN single points in our DFT code, with a search for lower electronic states (240 atoms): 1,297 s on 16 vCPUs (AMD EPYC).", "PBEsol relaxation of the unit cell in our DFT code, with starts or steps proposed by the learned potential PET-MAD, and its Berry phases (4 atoms): 20 s on 8 vCPUs (AMD EPYC).", "PBEsol single points in our DFT code, with a search for lower electronic states (240 atoms): 342 s on 16 vCPUs (AMD EPYC).", "LDA relaxation of the unit cell in our DFT code, with starts or steps proposed by the learned potential PET-MAD, and its Berry phases (4 atoms): 17 s on 8 vCPUs (AMD EPYC).", "LDA single points in our DFT code, with a search for lower electronic states (240 atoms): 320 s on 16 vCPUs (AMD EPYC).", "HSE06 relaxation of the unit cell in our DFT code, with starts or steps proposed by the learned potential PET-MAD (4 atoms): 19 s on 8 vCPUs (AMD EPYC).", "HSE06 single points in our DFT code, with a search for lower electronic states (240 atoms): 128 s on one H200."]}